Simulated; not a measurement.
{"formula": "TiVZn2", "space_group": "P4/mmm", "property": "magnetocrystalline anisotropy and orbital moments", "method": {"name": "r²SCAN with spin–orbit coupling, in the projected form, by second variation, summed by tetrahedra", "program": "dft", "known_error": "On 20 ferromagnetic metals in our tests, given their measured structures and orders, it had the measured easy direction for 16 and the anisotropy constant within a factor of two for 10, but another order can reverse its sign. r²SCAN has no unique form for spins that can tilt. On 60 random magnets with small cells, in the DFT code but with smearing, older PAW data and coarser k-meshes, the spin–orbit part in its multicollinear form, which we trust less, differed from the projected form's by a median of 21%, and had the other sign for 6. In the projected form, second variation came within 10% of self-consistent runs for 56 of the 58 of those that had both."}, "notes": ["The anisotropy is for 0 K, and includes the dipolar energy. We haven't tested the orbital moments against measurements.", "The remaining notes are on the crystal's structure and ground state.", "r²SCAN can give a metal moments that are too large, or that the real one lacks, and can choose the wrong order."], "caution": "The crystal's structure or ground state is in some doubt; see the notes after the results.", "structure": {"cell": {"a": 3.829, "c": 3.969}, "sites": [["Ti", "1a", 0, 0, 0], ["V", "1c", 0.5, 0.5, 0], ["Zn", "2e", 0, 0.5, 0.5]], "relaxed_in": "r²SCAN", "starting_structure": "a calculated one from the Alexandria database"}, "values": {"anisotropy_constant_MJ_per_m3": 0.052, "anisotropy_energy_meV_per_magnetic_atom": 0.019, "easy_axis": "[110]", "hard_axis": "c", "direction_is_clear_of_the_k_point_error": true, "orbital_moments_μB": {"spins along [110]": {"Ti": 0.0, "V": -0.023}, "spins along [1 −1 0]": {"Ti": -0.011, "V": -0.025}}}, "ground_state": {"method": "r²SCAN", "program": "dft", "energy_above_hull_meV_per_atom": 60, "magnetic_order": "antiferromagnetic"}, "notes_on_the_results": {"notes": ["In the calculated order, spins are opposed in all of the V–V pairs at 3.83 Å and in all at 3.97 Å. The real crystal's pattern can be another.", "Spin–orbit coupling is added to the collinear state by second variation. In r²SCAN the spin moments within atomic spheres are Ti ±0.40, V ±1.60 μB. The magnetic atoms are taken to be those of V.", "The easiest direction is [110]. Spins along [1 −1 0] cost 0.0187 meV per magnetic atom more, and along c, the hardest, 0.0194. The barrier between the first two is K = 0.052 MJ/m³, to within about 0.002 from the k-points and how they are summed. The order has less symmetry than the crystal, and these directions are for one of its domains.", "In meV per magnetic atom, the energy along [1 −1 0] less that along [110] is made of −0.0094 from spin–orbit coupling in second variation with smearing, +0.0006 from removing the smearing and +0.0276 from the dipolar fields between the atoms (without a sample's shape). Half the change in each element's spin–orbit energy is Ti +0.0054, V −0.0111, Zn −0.0037. That splits what two elements cause together equally between them, and would add up to the first part if second order were exact.", "Orbital moments are means over a site's atoms, projected on orthogonalised (Löwdin) atomic orbitals, in second variation, and positive where parallel to the atom's spin.", "The dipolar part is summed over the spin density of the run without spin–orbit coupling. It leaves out each atom's field on itself, taking an atom to be all the points that lie nearest to it. With touching spheres as the atoms, it would be +0.0295 meV per magnetic atom, in place of +0.0276.", "In its projected form, r²SCAN sees the spin density only along the direction that is being tested, so a tilt of the spins away from that direction has no exchange field.", "The finest k-mesh has 2,744 points. The directions' energies are summed on it by tetrahedra, which have no smearing but converge more slowly with the k-mesh. The density, the spin and orbital moments and the elements' shares have a Gaussian smearing of 0.1 eV. The PAW data and the cutoff, of 429 eV, are the defaults of the DFT code.", "The remaining notes are on the crystal's structure and ground state.", "In its magnetic order, a distortion strains the crystal by up to 1.0%, which is averaged out in the structure that is given."]}, "run_times": {"this_property": ["r²SCAN single point (8 atoms, 7×7×7 k-mesh, spin-polarised): 14 s on 4 vCPUs (Intel Xeon).", "NumPy and SciPy, dipolar sum over the spin density: 3 s on 4 vCPUs (Intel Xeon).", "r²SCAN single point with force-theorem magnetic anisotropy, continued from the converged state (8 atoms, 7×7×7 k-mesh, 14×14×14 k-mesh for the non-self-consistent bands, spin-polarised): 3.0 min on 4 vCPUs (Intel Xeon).", "Together these used 13 vCPU-minutes."]}}